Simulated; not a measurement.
{"formula": "Pb2Ti3O8", "space_group": "C2/m", "property": "one free layer's structure and bands, and the energy to peel it off the crystal", "method": {"name": "r²SCAN+rVV10, with HSE06 for the gap that is marked so", "program": "dft", "known_error": "In our tests its exfoliation energies lay within the wide scatter of measurements for three crystals and 35% under the one measurement for a fourth, the gaps of 11 monolayers were on average a fifth narrower than tunnelling spectra give on a substrate (which itself narrows them), and the ionisation energies of three dichalcogenides were within 0.15 eV of the usual values on a substrate, so that with the narrow gaps their affinities came out 0.4 to 0.6 eV too large, while wide-gap BN's ionisation energy was 1.5 eV too small. Those tests were all without HSE06."}, "notes": ["X lies along the layer's a, and Y along its b.", "The layer's other figures leave out spin–orbit coupling.", "The layer was relaxed with about 14 Å of vacuum between its images, keeping its symmetry, and wasn't tested for distortions or unstable vibrations. Its cell is converged to about 0.3% by its stress, with any steps made between relaxations in fixed cells.", "The space group and the ground state are the bulk crystal's, as are the sizes of the errors in the later notes, though their warnings about the method hold for the layer too.", "The remaining notes are on the crystal's structure and ground state.", "The gap in r²SCAN+rVV10 is typically 20 to 30% too narrow, by our tests."], "caution": "Some of these results are doubtful; see the notes after them.", "values": {"exfoliation_energy_meV_per_Å2": 34.6, "exfoliation_energy_meV_per_atom": 82, "exfoliation_energy_without_relaxing_the_layer_meV_per_Å2": 48.1, "layer_band_gap_eV": 2.97, "layer_gap_is_direct": null, "layer_least_direct_gap_eV": 3.01, "layer_least_direct_gap_at": "Γ", "layer_band_gap_hse06_eV": 3.98, "layer_band_gap_with_spin_orbit_eV": 2.93, "layer_ionisation_energy_eV": 5.69, "layer_electron_affinity_eV": 2.73, "layer_magnetic_order": "none", "layer_thickness_between_outermost_nuclei_Å": 4.57, "layer_strain_when_freed_percent": {"least": -1.4, "greatest": -0.4}, "layer_spacing_in_the_crystal_Å": 5.75, "shortest_contact_between_layers_Å": 2.75}, "structure": {"free_layer": {"layer_group_in_its_standard_setting": "p2/m11", "cell": {"a": 5.114, "b": 5.917, "gamma": 90.0}, "columns": ["element", "x", "y", "height_Å"], "atoms": [["Pb", 0.4954, 0.5, -2.285], ["Pb", 0.5046, 0.5, 2.285], ["Ti", 0.0, 0.2545, 0.0], ["Ti", 0.0, 0.7455, 0.0], ["Ti", 0.5, 0.0, 0.0], ["O", 0.8755, 0.5, -1.119], ["O", 0.3232, 0.235, -1.026], ["O", 0.3232, 0.765, -1.026], ["O", 0.8283, 0.0, -0.979], ["O", 0.1717, 0.0, 0.979], ["O", 0.6768, 0.235, 1.026], ["O", 0.6768, 0.765, 1.026], ["O", 0.1245, 0.5, 1.119]], "relaxed_in": "r²SCAN+rVV10"}, "bulk_crystal": {"cell": {"a": 12.213, "b": 5.999, "c": 5.133, "beta": 109.71}, "sites": [["Pb", "4i", 0.2932, 0, 0.8368], ["Ti", "2a", 0, 0, 0], ["Ti", "4h", 0, 0.2591, 0.5], ["O", "4i", 0.0874, 0, 0.3974], ["O", "4i", 0.4022, 0, 0.5365], ["O", "8j", 0.0905, 0.2272, 0.8908]], "relaxed_in": "r²SCAN+rVV10", "starting_structure": "a calculated one, made by putting other elements into a structure from the Materials Project or the Crystallography Open Database and relaxing it with the learned potential PET-OMat"}}, "ground_state": {"method": "r²SCAN+rVV10", "program": "dft", "energy_above_hull_meV_per_atom": 39, "magnetic_order": "none"}, "notes_on_the_results": {"notes": ["The layer's gap comes out indirect, with its valence top at Y and its conduction bottom at Γ, but by under 0.1 eV, too little for the method to settle.", "In HSE06, by the DFT code, at the same positions and without spin–orbit coupling, the layer's gap is 3.98 eV, direct or nearly so. The crystal's gap in HSE06 is 2.81 eV.", "In the DFT code's r²SCAN+rVV10, the layer's gap is 2.93 eV with spin–orbit coupling and 2.97 eV without.", "The shortest contact between the crystal's layers is Pb–O, which may be partly a chemical bond, unlike those in the van der Waals crystals of our tests.", "The longer bonds between the layers would make the crystal count as three-dimensional if all were about 0.1 Å shorter, so calling it layered says little about how firmly the layers hold."]}, "run_times": {"this_property": ["r²SCAN+rVV10 single point, 8 runs (13 atoms): from 14 s (100 k-points) to 49 s (12 k-points, cell with vacuum) on 4 vCPUs (AMD EPYC), summing to 3.6 min.", "r²SCAN+rVV10 single point (13 atoms, 100 k-points): 9 s on 16 vCPUs (AMD EPYC).", "r²SCAN+rVV10 relaxation in a fixed cell, 4 runs (13 atoms, 20 k-points, cell with vacuum): from 49 s (7 steps) to 83 s (5 steps) on 16 vCPUs (AMD EPYC), summing to 4.3 min.", "r²SCAN+rVV10 single point with band energies, 2 runs (13 atoms, bands at 36 k-points, cell with vacuum): 24 s (16 k-points) and 25 s (20 k-points) on 16 vCPUs (AMD EPYC).", "r²SCAN+rVV10 single point with band energies, 2 runs (13 atoms, bands at 10 k-points, cell with vacuum): 58 s (20 k-points) and 65 s (16 k-points) on 4 vCPUs (AMD EPYC).", "HSE06 single point with band energies (13 atoms, 18 k-points, bands at 1 k-point): 1.9 min on 32 vCPUs (AMD EPYC).", "HSE06 single point (13 atoms, 60 k-points): 54 s on 16 vCPUs (AMD EPYC).", "r²SCAN+rVV10+SOC single point with band energies (13 atoms, 12 k-points, bands at 13 k-points, cell with vacuum): 73 s on 16 vCPUs (AMD EPYC).", "Together these used 3.4 vCPU-hours."]}}